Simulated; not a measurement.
{"formula": "K2SiH6", "space_group": "Fm-3m", "property": "refractive index and optical absorption", "method": {"name": "r²SCAN by independent particles, moved to HSE06's gap, without excitons, local fields, phonons or spin–orbit coupling", "program": "dft", "known_error": "In our tests on 54 crystals with direct gaps over 1.2 eV, it missed the refractive index measured below the gap by 3% on average, while Abbe numbers were about a quarter too high, and absorption near the edge was often only half the measured."}, "notes": ["The onsets share the error of HSE06's gap. In our tests on 150 semiconductors to which it gave 1 to 4 eV, HSE06 missed the measured gap by 0.3 eV on average, and was up to about 1 eV too narrow in ionic ones.", "The remaining notes are on the crystal's structure and ground state.", "The gap in r²SCAN is typically 20 to 30% too narrow, by our tests."], "values": {"refractive_index_at_long_wavelengths": 1.69, "electronic_permittivity": 2.85, "refractive_index_at_589_nm": 1.72, "abbe_number": 30, "onset_of_direct_absorption_at_1_per_μm_eV": 4.46, "onset_above_band_gap_eV": 1.35, "onset_of_direct_absorption_at_10_per_μm_eV": 6.01, "direct_absorption_at_589_nm_per_μm": 0, "efficiency_of_an_ideal_solar_cell_0.5_μm_thick_by_direct_absorption_percent": 0.1}, "structure": {"cell": {"a": 7.755}, "sites": [["K", "8c", 0.25, 0.25, 0.25], ["Si", "4a", 0, 0, 0], ["H", "24e", 0.2068, 0, 0]], "relaxed_in": "r²SCAN", "starting_structure": "a calculated one, made by putting other elements into a structure from the Materials Project or the Crystallography Open Database and relaxing it with the learned potential PET-OMat"}, "ground_state": {"method": "r²SCAN", "program": "dft", "energy_above_hull_meV_per_atom": 0, "magnetic_order": "none"}, "notes_on_the_results": {"notes": ["Every transition is moved up by 0.60 eV, which makes the least direct gap 3.57 eV, as in HSE06. The band gap in HSE06 is 3.11 eV, and without phonons nothing is absorbed between the two.", "The transition across r²SCAN's least direct gap, at Γ, is forbidden or nearly so: its Kane energy 2|p|²/m is under 0.01 eV. No transition at that point up to 3.0 eV higher has a mean Kane energy of 1 eV.", "Direct absorption that is under 1 per μm, but can still matter in a thick piece, begins at the least direct gap of 3.57 eV.", "Up to 11 eV, the mean ε₂, smoothed by 0.1 eV, has peaks of 2.0 at 6.3 eV, 6.2 at 7.3 eV and 4.2 at 9.1 eV.", "Sunlight (AM1.5G) offers 1.3 mA/cm² above the band gap of 3.11 eV, of which a film 500 nm thick on a mirror, with no reflection at its front, absorbs 0.0 by direct transitions. With only the radiative loss of a perfect absorber with that gap, a film's efficiency would be 0.1%. With so indirect a gap a real film also absorbs with a phonon's help, as silicon does, and could be far more efficient."]}, "run_times": {"this_property": ["HSE06 single point with band energies (9 atoms, 5×5×5 k-mesh, bands at 2 k-points): 4 s on 16 vCPUs (AMD EPYC).", "r²SCAN single point with independent-particle optics (9 atoms, 5×5×5 k-mesh, 41 bands, k·p interpolation between the k-points): 12 s on 4 vCPUs (Intel Xeon).", "r²SCAN single point with independent-particle optics (9 atoms, 5×5×5 k-mesh, 1 k-point for the optics, 15 empty bands): 3 s on 4 vCPUs (Intel Xeon).", "Together these used 2.1 vCPU-minutes."]}}